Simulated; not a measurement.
{"formula": "Ta5FeRu4", "space_group": "P4/mmm", "property": "orbital make-up of the electronic states", "method": {"name": "r²SCAN, with Löwdin's projections of the states", "program": "our DFT code", "known_error": "In our tests on 61 crystals, our DFT code and VASP agreed within 0.05 eV on a centre and 1 point on a share nine times in ten, but another choice of orbitals often changes a share by 10 to 60% of itself, and typically moves a centre by 0.1 eV, or by 0.3 for an early metal's d and 0.7 for a metal's p."}, "notes": ["Our DFT code projects the states on free atoms' orbitals, made orthogonal by Löwdin's method, and our own script averages over energy, so counts and shares are approximate.", "A shell's centre is the mean energy of the middle 80% of its filled states, over all its element's atoms, and its marks are the means around their 10% and 90% points. Its count includes its share of the bonds, so a formally empty shell has one too.", "Energies are from the Fermi level, and states are counted down to −12 eV, or −17 for Ta 5d. A shell may have gaps between its marks, so its centre is a mean and needn't be a level. Weight in a distant band can pull a mark far out, and the centre too.", "Densities of states are of both spins, and are converged to about 5%, except beside narrow peaks and in dips. Those at the Fermi level are averaged over about 0.1 eV, so beside a steep edge they take in its tail.", "The rest of the states lies in shells that aren't named, such as most elements' outer s, or in no orbital, as between the atoms. Most metals' empty p shells aren't projected on, so their neighbours' counts and shares take in part of that weight.", "These states are calculated without spin–orbit coupling, which would split Ta 5d.", "The remaining notes are on the crystal's structure and ground state.", "r²SCAN puts the magnetic metals Cr, Fe and Co too low in energy beside many of their compounds, so one that has been made can seem unstable, most of all where that element is among its competing phases.", "r²SCAN can give a metal moments that are too large, or that the real one lacks, and can choose the wrong order."], "structure": {"cell": {"a": 3.074, "c": 16.428}, "sites": [["Ta", "1a", 0, 0, 0], ["Ta", "2g", 0, 0, 0.2052], ["Ta", "2g", 0, 0, 0.4075], ["Fe", "1d", 0.5, 0.5, 0.5], ["Ru", "2h", 0.5, 0.5, 0.1119], ["Ru", "2h", 0.5, 0.5, 0.3044]], "relaxed_in": "r²SCAN", "starting_structure": "a calculated one from the Alexandria database"}, "values": {"filled_shells": {"Ta 5d": {"electrons_per_atom": 3.8, "centre_eV": -3.34, "lower_mark_eV": -5.5, "upper_mark_eV": -0.8}, "Fe 3d": {"electrons_per_atom": 6.8, "centre_eV": -2.42, "lower_mark_eV": -4.3, "upper_mark_eV": -0.9}, "Ru 4d": {"electrons_per_atom": 7.3, "centre_eV": -3.52, "lower_mark_eV": -5.4, "upper_mark_eV": -1.6}}, "states_at_the_fermi_level_per_eV_per_atom": 0.56, "mean_states_per_eV_per_atom_in_ranges_from_the_fermi_level": {"−1.5 to 0 eV": 0.53, "−0.3 to 0 eV": 0.54, "0 to 0.3 eV": 0.65, "0 to 1.5 eV": 1.12}, "shares_at_the_fermi_level_percent": {"Ta 5d": 53, "Ru 4d": 29, "Fe 3d": 8, "the rest": 10}, "states_at_the_fermi_level_per_eV_per_atom_of_its_element": {"Ta 5d": 0.6, "Fe 3d": 0.47, "Ru 4d": 0.4}}, "ground_state": {"method": "r²SCAN", "program": "our DFT code", "energy_above_hull_meV_per_atom": 49, "magnetic_order": "ferromagnetic"}, "notes_on_the_results": {"notes": ["Within 1.5 eV of the Fermi level the density of states, per eV and atom and averaged over about 0.1 eV, is highest (1.44) at +0.55 eV. Within 1.5 eV of the Fermi level it is lowest (0.43) at −1.20 eV."]}, "run_times": {"this_property": ["Our DFT code, r²SCAN single point with density of states (10 atoms, 432 k-points, 1,764-point k-mesh for the density of states, spin-polarised): 45 s on 16 vCPUs (AMD EPYC)."]}}